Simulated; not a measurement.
{"formula": "In5Sn2Bi4", "space_group": "P2/m", "property": "electric field gradients and quadrupole couplings", "method": {"name": "r²SCAN+rVV10", "program": "dft", "known_error": "In our tests on 74 crystals, 83 quadrupole couplings of various elements lay typically 10% from the measured ones, and within 25% four times in five, though small ones can be far off."}, "notes": ["The gradients are for atoms at rest. Vzz is the tensor's principal value of largest size. A coupling is the size of eQVzz/h, for the isotope's tabulated quadrupole moment Q (Stone, IAEA, INDC(NDS)-0833, 2021, and for Bi arXiv:2503.19488). A site's number counts its element's sites in the structure's order. The gradients are calculated with harder PAW data than usual, which can change the gradients at elements other than Bi by about a tenth.", "Spin–orbit coupling is left out, which can move the gradients at and beside In, Sn and Bi. In our tests it moved some heavy elements' by next to nothing, and Bi's in Bi₂Se₃ by over half."], "caution": "Some of these results are doubtful; see the notes after them.", "values": {"sites": {"In1": {"Vzz_1e21_V_per_m2": -15.2, "asymmetry": 0.09, "isotope": "115In", "quadrupole_coupling_size_MHz": 284, "highest_NQR_line_MHz": 47.3}, "In2": {"Vzz_1e21_V_per_m2": -7.28, "asymmetry": 0.26, "isotope": "115In", "quadrupole_coupling_size_MHz": 136, "highest_NQR_line_MHz": 22.5}, "In3": {"Vzz_1e21_V_per_m2": -10.3, "asymmetry": 0.22, "isotope": "115In", "quadrupole_coupling_size_MHz": 193, "highest_NQR_line_MHz": 32.0}, "Sn": {"Vzz_1e21_V_per_m2": -8.79, "asymmetry": 0.14}, "Bi1": {"Vzz_1e21_V_per_m2": 19.6, "asymmetry": 0.35, "Vzz_axis": "along b (towards a neighbouring Bi)", "isotope": "209Bi", "quadrupole_coupling_size_MHz": 200, "highest_NQR_line_MHz": 33.0}, "Bi2": {"Vzz_1e21_V_per_m2": -23.1, "asymmetry": 0.51, "Vzz_axis": "at 43° to its shortest bond (to In)", "isotope": "209Bi", "quadrupole_coupling_size_MHz": 235, "highest_NQR_line_MHz": 38.4}}}, "structure": {"cell": {"a": 8.941, "b": 3.288, "c": 11.227, "beta": 93.04}, "sites": [["In", "1a", 0, 0, 0], ["In", "2m", 0.094, 0, 0.2553], ["In", "2m", 0.3719, 0, 0.7781], ["Sn", "2m", 0.3903, 0, 0.3913], ["Bi", "2n", 0.1372, 0.5, 0.5988], ["Bi", "2n", 0.3209, 0.5, 0.0111]], "relaxed_in": "r²SCAN+rVV10", "starting_structure": "a calculated one from the Alexandria database"}, "ground_state": {"method": "r²SCAN+rVV10", "program": "dft", "energy_above_hull_meV_per_atom": 112, "magnetic_order": "none"}, "notes_on_the_results": {"notes": ["By Löwdin's projections, Bi1's p orbital along the axis of Vzz holds 0.97 electrons, and the two across it 1.05 each on average; Bi2's p orbital along the axis of Vzz holds 1.09 electrons, and the two across it 0.97 each on average. These counts move charge from anions to cations, so they compare only between sites with like neighbours, and to about 0.03 electron. In our tests an imbalance of under 0.2 electron followed the gradient poorly.", "At In1, In2, In3 and Sn, a coarser mesh of k-points may change the gradient by up to a quarter, or by 0.04 × 10²¹ V/m² where it is small.", "The remaining notes are on the crystal's structure and ground state.", "The crystal's relaxation moved far from the starting structure."]}, "run_times": {"this_property": ["r²SCAN+rVV10 single point with electric field gradients, 2 runs (11 atoms, 800 eV cutoff): 47 s (300 k-points) and 1.7 min (560 k-points) on 16 vCPUs.", "r²SCAN+rVV10 single point (11 atoms, 300 k-points): 22 s on 16 vCPUs (AMD EPYC).", "Together these used 46 vCPU-minutes."]}}